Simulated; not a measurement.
{"formula": "Sr3Cu2Sc2O5Se2", "space_group": "I4/mmm", "property": "effective masses", "method": {"name": "r²SCAN without spin–orbit coupling or phonons, as the bare bands' conductivity masses, averaged over each edge's carriers at 300 K", "program": "The DFT code and BoltzTraP2 26.3.1", "known_error": "In our tests against HSE06 with spin–orbit coupling, r²SCAN's mean masses were 8% off for the electrons of 12 semiconductors and 13% off for the holes of nine, which were mostly too light."}, "notes": ["A carrier's mass is the harmonic mean over directions.", "The distance to the next band is the least at one k-point, among the states within 0.1 eV of the edge.", "Values are capped at 50 mₑ. A heavier mass is only rough, and the interpolation's noise can make it far too light.", "The remaining notes are on the crystal's structure and ground state.", "r²SCAN binds monovalent Cu in oxides too weakly against divalent Cu and the metal, by about 0.1 eV for each Cu atom in our test against measurement. So it makes Cu₂O unstable against CuO and Cu, though the real one is stable.", "r²SCAN puts Cu's and Ag's filled d levels too high, so such a compound's gap is typically 0.8 to 1.5 eV too narrow, and can close."], "structure": {"cell": {"a": 4.1, "c": 26.681}, "sites": [["Sr", "2a", 0, 0, 0], ["Sr", "4e", 0, 0, 0.1399], ["Cu", "4d", 0, 0.5, 0.25], ["Sc", "4e", 0, 0, 0.4261], ["O", "2b", 0, 0, 0.5], ["O", "8g", 0, 0.5, 0.0834], ["Se", "4e", 0, 0, 0.3045]], "relaxed_in": "r²SCAN", "starting_structure": "a calculated one from the Open Quantum Materials Database"}, "values": {"electron_mass_mₑ": 0.37, "electron_masses_by_direction_mₑ": {"in the ab plane": 0.34, "along c": 0.45}, "electron_density_of_states_mass_mₑ": 0.35, "effective_density_of_conduction_states_at_300_K_per_cm3": 5.3e+18, "conduction_bottom_at": "Γ", "distance_to_the_next_conduction_band_eV": 0.53, "hole_mass_mₑ": 1.2, "hole_masses_by_direction_mₑ": {"in the ab plane": 0.79, "along c": "over 50"}, "hole_density_of_states_mass_mₑ": 3.6, "effective_density_of_valence_states_at_300_K_per_cm3": 1.7e+20, "valence_top_at": "Γ", "distance_to_the_next_valence_band_eV": 0.0}, "ground_state": {"method": "r²SCAN", "program": "dft", "energy_above_hull_meV_per_atom": 9, "magnetic_order": "none"}, "notes_on_the_results": {"notes": ["Holes, whose edge lies at Γ: 0.79 mₑ in the ab plane and 1300 along c, with a harmonic mean of 1.18. Their density-of-states mass, with all bands and valleys, is 3.57 mₑ. Two bands meet at the edge."]}, "run_times": {"this_property": ["r²SCAN single point with band energies, 2 runs (14 atoms, 49 k-points): 11 s (bands at 1 k-point) and 19 s (bands at 35 k-points) on 4 vCPUs (AMD EPYC).", "r²SCAN single point with band energies, 5 runs (14 atoms, 49 k-points): from 9 s (bands at 81 k-points) to 27 s (bands at 320 k-points) on 16 vCPUs (AMD EPYC), summing to 89 s.", "BoltzTraP2, band interpolation and Boltzmann transport (14 atoms, 3 bands, 440 irreducible k-points): 13 s on 4 vCPUs (AMD EPYC).", "Together these used 27 vCPU-minutes."]}}